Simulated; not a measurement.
{"series": "Core levels after a step on hydroxylated monoclinic HfO₂(-111), with 2.3 terminal OH and 2.3 bridging OH per nm²: first a precursor of Zr binds at O–H and loses NMe₂ as HNMe₂; and in this step H₂O replaces the grafted group's NMe₂ with OH, releasing HNMe₂", "what_changes": "the rest of the precursor", "about": "These values are gathered from the members' own records, and the series may have further members that aren't given here. A pair of members is compared in the methods that have both. The methods disagree on it if two put it in opposite orders, each by more than any stated margin, and it's otherwise too close to tell if one is within that margin. Signs are counted likewise. A percentage is null where the mean size is within the margin. Agreement between methods doesn't show that they're right.", "quantities": [{"quantity": "Zr 3d5/2 binding energy from the clean face's vacuum level, in eV", "methods_and_checks": ["Plane-wave PAW DFT in VASP 6.6.1, as the difference of total energies with and without a core hole, corrected on a surface for the hole's periodic images. Each functional takes the same structure, which r²SCAN+rVV10 in our DFT code relaxed, mostly from a learned potential's proposal. Each element's binding energies are tied to one measured line, so the functionals' agreement on their size shows little, and it's their changes between members that test them. The runs have a frozen core, and on our test molecules r²SCAN's 2p shifts of Al, Si, P and S were on average 6 to 7% larger than all-electron PySCF's, by up to 0.6 eV, and some metals' were off by as large a share or more. A small shift whose initial- and final-state parts nearly cancel can be off by a larger one. A member with unlike atoms of an element gives the sort that its note names. Unless the quantity names an element, that atom can be of another element from one member to the next, as the one that binds comes first. Outside metals each face has its own zero, its vacuum level, so a change of binding energy between faces includes that of their potentials, and spectra wouldn't show it as it stands. Members can differ in their site and coverage, and their own records have the known errors."], "members": [{"member": "Zr(NMe₂)₄", "note": "3d5/2 of Zr in C4H13N2OZr, bonded to O and 2 N, and to 2 O of the surface; its sort is unchecked against measurements", "r²SCAN": 186.19, "HSE06": 186.2, "PBEsol": 185.88}, {"member": "ZrCp(NMe₂)₃", "note": "3d5/2 of Zr in C7H12NOZr, bonded to O, N and 5 C, and to 2 O of the surface; its sort is unchecked against measurements", "r²SCAN": 186.34, "HSE06": 186.3, "PBEsol": 186.05}], "agreement": {"margin": 0.1, "all methods": {"on_each_member's_sign": {"agree": 2, "disagree": 0}, "on_each_pair's_order": {"agree": 0, "disagree": 0, "too_close_to_tell": 1}}, "HSE06 against r²SCAN": {"on_each_member's_sign": {"agree": 2, "disagree": 0}, "on_each_pair's_order": {"agree": 0, "disagree": 0, "too_close_to_tell": 1}, "mean_difference": -0.015, "mean_absolute_difference_as_percent_of_the_mean_size": 0.0, "mean_absolute_difference_in_changes_between_members_as_percent_of_their_mean_size": 33.3}, "PBEsol against r²SCAN": {"on_each_member's_sign": {"agree": 2, "disagree": 0}, "on_each_pair's_order": {"agree": 1, "disagree": 0}, "mean_difference": -0.3, "mean_absolute_difference_as_percent_of_the_mean_size": 0.2, "mean_absolute_difference_in_changes_between_members_as_percent_of_their_mean_size": 13.3}}}, {"quantity": "N 1s binding energy from the clean face's vacuum level, in eV", "methods_and_checks": ["Plane-wave PAW DFT in VASP 6.6.1, as the difference of total energies with and without a core hole, corrected on a surface for the hole's periodic images. Each functional takes the same structure, which r²SCAN+rVV10 in our DFT code relaxed, mostly from a learned potential's proposal. Each element's binding energies are tied to one measured line, so the functionals' agreement on their size shows little, and it's their changes between members that test them. The runs have a frozen core, and on our test molecules r²SCAN's 2p shifts of Al, Si, P and S were on average 6 to 7% larger than all-electron PySCF's, by up to 0.6 eV, and some metals' were off by as large a share or more. A small shift whose initial- and final-state parts nearly cancel can be off by a larger one. A member with unlike atoms of an element gives the sort that its note names. Unless the quantity names an element, that atom can be of another element from one member to the next, as the one that binds comes first. Outside metals each face has its own zero, its vacuum level, so a change of binding energy between faces includes that of their potentials, and spectra wouldn't show it as it stands. Members can differ in their site and coverage, and their own records have the known errors."], "members": [{"member": "Zr(NMe₂)₄", "note": "1s of N in C4H13N2OZr, bonded to 2 C and Zr, and to Hf of the surface; its sort is unchecked against measurements", "r²SCAN": 403.1, "HSE06": 403.2, "PBEsol": 403.25}, {"member": "ZrCp(NMe₂)₃", "note": "1s of N in C7H12NOZr, bonded to 2 C and Zr, and to Hf of the surface; its sort is unchecked against measurements", "r²SCAN": 403.08, "HSE06": 403.17, "PBEsol": 403.23}], "agreement": {"margin": 0.1, "all methods": {"on_each_member's_sign": {"agree": 2, "disagree": 0}, "on_each_pair's_order": {"agree": 0, "disagree": 0, "too_close_to_tell": 1}}, "HSE06 against r²SCAN": {"on_each_member's_sign": {"agree": 2, "disagree": 0}, "on_each_pair's_order": {"agree": 0, "disagree": 0, "too_close_to_tell": 1}, "mean_difference": 0.095, "mean_absolute_difference_as_percent_of_the_mean_size": 0.0, "mean_absolute_difference_in_changes_between_members_as_percent_of_their_mean_size": null}, "PBEsol against r²SCAN": {"on_each_member's_sign": {"agree": 2, "disagree": 0}, "on_each_pair's_order": {"agree": 0, "disagree": 0, "too_close_to_tell": 1}, "mean_difference": 0.15, "mean_absolute_difference_as_percent_of_the_mean_size": 0.0, "mean_absolute_difference_in_changes_between_members_as_percent_of_their_mean_size": null}}}, {"quantity": "O 1s binding energy from the clean face's vacuum level, in eV", "methods_and_checks": ["Plane-wave PAW DFT in VASP 6.6.1, as the difference of total energies with and without a core hole, corrected on a surface for the hole's periodic images. Each functional takes the same structure, which r²SCAN+rVV10 in our DFT code relaxed, mostly from a learned potential's proposal. Each element's binding energies are tied to one measured line, so the functionals' agreement on their size shows little, and it's their changes between members that test them. The runs have a frozen core, and on our test molecules r²SCAN's 2p shifts of Al, Si, P and S were on average 6 to 7% larger than all-electron PySCF's, by up to 0.6 eV, and some metals' were off by as large a share or more. A small shift whose initial- and final-state parts nearly cancel can be off by a larger one. A member with unlike atoms of an element gives the sort that its note names. Unless the quantity names an element, that atom can be of another element from one member to the next, as the one that binds comes first. Outside metals each face has its own zero, its vacuum level, so a change of binding energy between faces includes that of their potentials, and spectra wouldn't show it as it stands. Members can differ in their site and coverage, and their own records have the known errors."], "members": [{"member": "Zr(NMe₂)₄", "note": "1s of O in C4H13N2OZr, bonded to H and Zr; its sort is unchecked against measurements", "r²SCAN": 536.63, "HSE06": 536.61, "PBEsol": 536.66}, {"member": "ZrCp(NMe₂)₃", "note": "1s of O in C7H12NOZr, bonded to H and Zr, and to Hf of the surface; its sort is unchecked against measurements", "r²SCAN": 537.18, "HSE06": 537.19, "PBEsol": 537.18}], "agreement": {"margin": 0.1, "all methods": {"on_each_member's_sign": {"agree": 2, "disagree": 0}, "on_each_pair's_order": {"agree": 1, "disagree": 0}}, "HSE06 against r²SCAN": {"on_each_member's_sign": {"agree": 2, "disagree": 0}, "on_each_pair's_order": {"agree": 1, "disagree": 0}, "mean_difference": -0.005, "mean_absolute_difference_as_percent_of_the_mean_size": 0.0, "mean_absolute_difference_in_changes_between_members_as_percent_of_their_mean_size": 5.5}, "PBEsol against r²SCAN": {"on_each_member's_sign": {"agree": 2, "disagree": 0}, "on_each_pair's_order": {"agree": 1, "disagree": 0}, "mean_difference": 0.015, "mean_absolute_difference_as_percent_of_the_mean_size": 0.0, "mean_absolute_difference_in_changes_between_members_as_percent_of_their_mean_size": 5.5}}}, {"quantity": "C 1s binding energy from the clean face's vacuum level, in eV", "methods_and_checks": ["Plane-wave PAW DFT in VASP 6.6.1, as the difference of total energies with and without a core hole, corrected on a surface for the hole's periodic images. Each functional takes the same structure, which r²SCAN+rVV10 in our DFT code relaxed, mostly from a learned potential's proposal. Each element's binding energies are tied to one measured line, so the functionals' agreement on their size shows little, and it's their changes between members that test them. The runs have a frozen core, and on our test molecules r²SCAN's 2p shifts of Al, Si, P and S were on average 6 to 7% larger than all-electron PySCF's, by up to 0.6 eV, and some metals' were off by as large a share or more. A small shift whose initial- and final-state parts nearly cancel can be off by a larger one. A member with unlike atoms of an element gives the sort that its note names. Unless the quantity names an element, that atom can be of another element from one member to the next, as the one that binds comes first. Outside metals each face has its own zero, its vacuum level, so a change of binding energy between faces includes that of their potentials, and spectra wouldn't show it as it stands. Members can differ in their site and coverage, and their own records have the known errors."], "members": [{"member": "Zr(NMe₂)₄", "note": "1s of C in C4H13N2OZr, bonded to 3 H and N; its sort is unchecked against measurements", "r²SCAN": 290.28, "HSE06": 290.33, "PBEsol": 290.23}, {"member": "ZrCp(NMe₂)₃", "note": "1s of C in C7H12NOZr, bonded to 3 H and N; its sort is unchecked against measurements", "r²SCAN": 290.36, "HSE06": 290.41, "PBEsol": 290.29}], "agreement": {"margin": 0.1, "all methods": {"on_each_member's_sign": {"agree": 2, "disagree": 0}, "on_each_pair's_order": {"agree": 0, "disagree": 0, "too_close_to_tell": 1}}, "HSE06 against r²SCAN": {"on_each_member's_sign": {"agree": 2, "disagree": 0}, "on_each_pair's_order": {"agree": 0, "disagree": 0, "too_close_to_tell": 1}, "mean_difference": 0.05, "mean_absolute_difference_as_percent_of_the_mean_size": 0.0, "mean_absolute_difference_in_changes_between_members_as_percent_of_their_mean_size": null}, "PBEsol against r²SCAN": {"on_each_member's_sign": {"agree": 2, "disagree": 0}, "on_each_pair's_order": {"agree": 0, "disagree": 0, "too_close_to_tell": 1}, "mean_difference": -0.06, "mean_absolute_difference_as_percent_of_the_mean_size": 0.0, "mean_absolute_difference_in_changes_between_members_as_percent_of_their_mean_size": null}}}, {"quantity": "shift from the substrate's own line, of a surface atom that the species has changed, in eV", "methods_and_checks": ["Plane-wave PAW DFT in VASP 6.6.1, as the difference of total energies with and without a core hole, corrected on a surface for the hole's periodic images. Each functional takes the same structure, which r²SCAN+rVV10 in our DFT code relaxed, mostly from a learned potential's proposal. Each element's binding energies are tied to one measured line, so the functionals' agreement on their size shows little, and it's their changes between members that test them. The runs have a frozen core, and on our test molecules r²SCAN's 2p shifts of Al, Si, P and S were on average 6 to 7% larger than all-electron PySCF's, by up to 0.6 eV, and some metals' were off by as large a share or more. A small shift whose initial- and final-state parts nearly cancel can be off by a larger one. A member with unlike atoms of an element gives the sort that its note names. Unless the quantity names an element, that atom can be of another element from one member to the next, as the one that binds comes first. Outside metals each face has its own zero, its vacuum level, so a change of binding energy between faces includes that of their potentials, and spectra wouldn't show it as it stands. Members can differ in their site and coverage, and their own records have the known errors."], "members": [{"member": "Zr(NMe₂)₄", "note": "4f7/2 of surface Hf bonded to 6 O, and to N of the species; its sort is unchecked against measurements", "r²SCAN": 0.01, "HSE06": 0.03, "PBEsol": -0.01}, {"member": "ZrCp(NMe₂)₃", "note": "4f7/2 of surface Hf bonded to 6 O, and to O of the species; its sort is unchecked against measurements", "r²SCAN": 0.16, "HSE06": 0.17, "PBEsol": 0.15}], "agreement": {"margin": 0.1, "all methods": {"on_each_member's_sign": {"agree": 1, "disagree": 0, "too_close_to_tell": 1}, "on_each_pair's_order": {"agree": 1, "disagree": 0}}, "HSE06 against r²SCAN": {"on_each_member's_sign": {"agree": 1, "disagree": 0, "too_close_to_tell": 1}, "on_each_pair's_order": {"agree": 1, "disagree": 0}, "mean_difference": 0.015, "mean_absolute_difference_as_percent_of_the_mean_size": null, "mean_absolute_difference_in_changes_between_members_as_percent_of_their_mean_size": 6.7}, "PBEsol against r²SCAN": {"on_each_member's_sign": {"agree": 1, "disagree": 0, "too_close_to_tell": 1}, "on_each_pair's_order": {"agree": 1, "disagree": 0}, "mean_difference": -0.015, "mean_absolute_difference_as_percent_of_the_mean_size": null, "mean_absolute_difference_in_changes_between_members_as_percent_of_their_mean_size": 6.7}}}]}